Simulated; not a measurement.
{"material": "amorphous Si₀.₉Al₀.₁O₁.₁₉N₀.₅₁ on 4H-SiC", "family": "amorphous insulators on GaN and silicon carbide", "design": {"channel": "4H-SiC", "host": "Si", "guest": "Al", "share": 0.1, "nitrogen": 0.3}, "what": "band alignment of amorphous Si₀.₉Al₀.₁O₁.₁₉N₀.₅₁ on 4H-SiC(0001)", "method": "The line-up is the mean of 10 stacks in r²SCAN, and the insulator's edges are the median of 6 vibrating cells in dielectric-dependent PBE0. All were quenched with the learned potential PET-MAD. The channel's edges are HSE06's, with spin–orbit coupling. The code is our DFT code, but for the channel's lattice and spin–orbit shift and the permittivity, which are VASP's. The interfaces are abrupt, with no interlayer. A stack has a gap if r²SCAN gives it over 0.3 eV at its one k-point. The others are averaged in, and the barriers are unsound if they are the majority. The optical permittivity is from r²SCAN in VASP.", "check_against_measurements": {"summary": "Barriers for holes were compared with 18 photoemission values from three groups, mostly of simple oxides on GaN. A change of insulator within one group's values was 0.63 eV off, against 1.03 eV for predicting no change, but among the metal oxides alone it was hardly better than predicting no change. Barriers for electrons failed the same check (1.6 eV off, no better than no change), and oxynitrides, the interface's own dipole and the other properties are unchecked.", "properties": {"barrier for holes": {"bar": "missed, with an error in a change of 0.63 eV, where 0.5 was allowed and predicting no change gives 1.03", "least_change_taken_as_resolved": "0.65 eV"}}, "failed": {"barrier for electrons": "an error in a change of 1.63 eV, against a bar of 0.50 and 1.60 for predicting no change"}}, "known_limit": "Against 12 measured cases on GaN and SiC, ten of this method's conduction edges were within about 0.8 eV, as often high as low. MgO's was about 3 eV too low, and that of an oxide of Al and Ti 1.5 eV too high. So a change in the barrier for electrons between insulators was no better than predicting none.", "caveats": ["By our own rule, a cell is partly crystallised if its cations' strongest Bragg peak is over half a perfect crystal's. Glassy ones have 0.15 to 0.4 of it, and some lie between.", "The hybrid's gaps of these glasses can miss those of real films by about 2 eV either way. Silica's is 9.9 eV against a measured 8.9 (Afanas'ev and Stesmans, 2000), and MgO's barriers on GaN are 2.3 eV for holes and 0.1 for electrons, against a measured 1.2 and 2.8 (Supardan and colleagues, 2019)."], "against_photoemission": "This very pair wasn't compared. In the check's SiO₂ on 4H-SiC, the insulator's conduction edge over the channel's valence edge is 0.13 eV above one group's measured value, and the barrier for holes is 0.88 eV above one group's measured value. Nitrogen moves the valence edge, and this design may miss by another amount.", "percent_of_stacks_with_a_gap": 90.0, "channel_gap_ev": 3.137, "values": {"electron_barrier_ev": 2.289, "hole_barrier_ev": 1.681, "insulator_gap_ev": 7.107, "density_g_cm3": 2.425, "optical_permittivity": 2.589}, "standard_errors_of_sampling": {"electron_barrier_ev": 0.145, "hole_barrier_ev": 0.207, "insulator_gap_ev": 0.097, "density_g_cm3": 0.024, "optical_permittivity": 0.019}, "partly_crystallised_but_counted_with_the_rest": {"stacks": "0 of 10", "cells_of_the_glass": "0 of 6"}, "definitions": "The barrier for holes is the channel's valence edge less the insulator's, and that for electrons is the insulator's conduction edge less the channel's. By our own rule, the glass's valence edge passes over one filled level for every 20 anions, which in oxides usually puts it 0.2 to 0.7 eV under the highest, and with nitrogen can put it further. Its conduction edge passes over up to as many empty levels that are spread over fewer than ten atoms.", "run_times": ["r²SCAN and HSE06 on the channel's crystal in our DFT code (8 atoms): 8 s on 16 vCPUs (Intel Xeon).", "melt, quench and vibrations of the glass with PET-MAD, 6 runs (121 atoms): 1,968 to 2,342 s each on 4 vCPUs (AMD EPYC).", "r²SCAN relaxation of the glass in our DFT code, 6 runs (121 atoms): 79 to 375 s each on 16 vCPUs (AMD EPYC, Intel Xeon).", "levels of the glass in our DFT code, once with HSE06 and twice with dielectric-dependent PBE0, 6 runs (121 atoms): 205 to 461 s each on 16 vCPUs (AMD EPYC, Intel Xeon).", "melt and quench of the insulator on the channel with PET-MAD, 10 runs (289 atoms): 1,358 to 1,870 s each on 16 vCPUs (AMD EPYC).", "r²SCAN relaxation of the stack in our DFT code, 10 runs (385 atoms): 147 to 444 s each on 16 vCPUs (AMD EPYC, Intel Xeon)."]}